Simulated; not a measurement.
{"formula": "Mg4In2Sn3", "space_group": "P-1", "property": "electric field gradients and quadrupole couplings", "method": {"name": "r²SCAN", "program": "dft", "known_error": "In our tests on 74 crystals, 83 quadrupole couplings of various elements lay typically 10% from the measured ones, and within 25% four times in five, though small ones can be far off."}, "notes": ["The gradients are for atoms at rest. Vzz is the tensor's principal value of largest size. A coupling is the size of eQVzz/h, for the isotope's tabulated quadrupole moment Q (Stone, IAEA, INDC(NDS)-0833, 2021). A site's number counts its element's sites in the structure's order.", "Spin–orbit coupling is left out, which can move the gradients at and beside In and Sn. In our tests it moved some heavy elements' by next to nothing, and Bi's in Bi₂Se₃ by over half.", "The remaining notes are on the crystal's structure and ground state.", "The crystal's structure is within 0.1 Å of space group C2/m.", "r²SCAN puts grey tin, the reference for Sn, about 0.1 eV per atom too far below white tin, the metal (against the real difference in Mehl et al., arXiv:2010.07168). So a metal's formation energy can be about 0.1 eV too high for each Sn atom, as our fit to measured intermetallics also finds, with a wide scatter. That changes its energy above the hull only where elemental Sn is a competing phase."], "caution": "Some of these results are doubtful; see the notes after them.", "structure": {"cell": {"a": 4.456, "b": 5.433, "c": 9.963, "alpha": 77.19, "beta": 89.87, "gamma": 65.85}, "sites": [["Mg", "2i", 0.0066, 0.986, 0.3338], ["Mg", "2i", 0.3359, 0.3277, 0.1108], ["In", "2i", 0.3348, 0.3318, 0.787], ["Sn", "1a", 0, 0, 0], ["Sn", "2i", 0.3323, 0.3347, 0.4301]], "relaxed_in": "r²SCAN", "starting_structure": "a calculated one from the Alexandria database"}, "values": {"sites": {"Mg1": {"Vzz_1e21_V_per_m2": 0.29, "asymmetry": 0.69, "isotope": "25Mg", "quadrupole_coupling_size_MHz": 1.39, "highest_NQR_line_MHz": 0.387}, "Mg2": {"Vzz_1e21_V_per_m2": 0.14, "asymmetry": 0.22, "isotope": "25Mg", "quadrupole_coupling_size_MHz": 0.69, "highest_NQR_line_MHz": 0.205}, "In": {"Vzz_1e21_V_per_m2": 6.58, "asymmetry": 0.87, "Vzz_axis": "at 83° to its shortest bond (to Mg)", "isotope": "115In", "quadrupole_coupling_size_MHz": 123, "highest_NQR_line_MHz": 19.2}, "Sn1": {"Vzz_1e21_V_per_m2": 7.51, "asymmetry": 0.35}, "Sn2": {"Vzz_1e21_V_per_m2": 2.85, "asymmetry": 0.24}}}, "ground_state": {"method": "r²SCAN", "program": "dft", "energy_above_hull_meV_per_atom": 115, "magnetic_order": "none"}, "notes_on_the_results": {"notes": ["By Löwdin's projections, In's p orbital along the axis of Vzz holds 0.72 electrons, and the two across it 0.94 each on average. These counts move charge from anions to cations, so they compare only between sites with like neighbours, and to about 0.03 electron. In our tests such counts followed large changes of a gradient, but not always those of about 10%.", "At Mg1, Mg2, Sn1 and Sn2, a coarser mesh of k-points may change the gradient by up to a quarter, or by 0.04 × 10²¹ V/m² where it is small.", "Where the asymmetry is near 1, Vzz's sign and axis say little."]}, "run_times": {"this_property": ["r²SCAN single point with electric field gradients, 2 runs (9 atoms): 34 s (960 k-points) and 35 s (1,890 k-points) on 16 vCPUs (AMD EPYC).", "r²SCAN single point (9 atoms, 495 k-points): 24 s on 16 vCPUs (AMD EPYC).", "Together these used 25 vCPU-minutes."]}}